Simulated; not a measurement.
{"formula": "RbHg3Cl7", "space_group": "C2/m", "property": "orbital make-up of the electronic states", "method": {"name": "r²SCAN+rVV10, with Löwdin's projections of the states", "program": "our DFT code", "known_error": "In our tests on 61 crystals, our DFT code and VASP agreed within 0.05 eV on a centre and 1 point on a share nine times in ten, but another choice of orbitals often changes a share by 10 to 60% of itself, and typically moves a centre by 0.1 eV, or by 0.3 for an early metal's d and 0.7 for a metal's p."}, "notes": ["Our DFT code projects the states on free atoms' orbitals, made orthogonal by Löwdin's method, and our own script averages over energy, so counts and shares are approximate.", "A shell's centre is the mean energy of the middle 80% of its filled states, over all its element's atoms, and its marks are the means around their 10% and 90% points. Its count includes its share of the bonds, so a formally empty shell has one too.", "Energies are from the valence-band top, and states are counted down to −17 eV. A shell may have gaps between its marks, so its centre is a mean and needn't be a level. Weight in a distant band can pull a mark far out, and the centre too.", "The shares of the highest filled and the lowest empty state are means over any states that are degenerate with them. Those within 0.3 eV can differ, since a flatter band nearby can outweigh that state.", "These states are calculated without spin–orbit coupling, which would split Hg 5d and Rb 4p.", "The remaining notes are on the crystal's structure and ground state.", "The gap of a halide in r²SCAN+rVV10 is typically 25 to 35% too narrow, by our tests."], "caution": "Some of these results are doubtful; see the notes after them.", "structure": {"cell": {"a": 8.682, "b": 10.779, "c": 6.401, "beta": 96.56}, "sites": [["Rb", "2a", 0, 0, 0], ["Hg", "2b", 0, 0.5, 0], ["Hg", "4h", 0, 0.2619, 0.5], ["Cl", "2c", 0, 0, 0.5], ["Cl", "4i", 0.3475, 0, 0.2788], ["Cl", "8j", 0.1612, 0.282, 0.2255]], "relaxed_in": "r²SCAN+rVV10", "starting_structure": "a calculated one from the Alexandria database"}, "values": {"filled_shells": {"Rb 4p": {"electrons_per_atom": 6.0, "centre_eV": -8.82, "lower_mark_eV": -8.9, "upper_mark_eV": -8.7}, "Hg 5d": {"electrons_per_atom": 9.9, "centre_eV": -5.43, "lower_mark_eV": -6.2, "upper_mark_eV": -3.9}, "Cl 3p": {"electrons_per_atom": 5.6, "centre_eV": -1.69, "lower_mark_eV": -4.3, "upper_mark_eV": -0.4}}, "shares_within_0.3_eV_of_the_valence_band_top_percent": {"Cl 3p": 89, "Hg 5d": 8, "the rest": 3}, "shares_within_0.3_eV_of_the_conduction_band_bottom_percent": {"Cl 3p": 31, "Hg 5d": 5, "the rest": 64}, "shares_of_the_highest_filled_state_percent": {"Cl 3p": 88, "Hg 5d": 9, "the rest": 3}, "shares_of_the_lowest_empty_state_percent": {"Cl 3p": 29, "Hg 5d": 6, "the rest": 66}}, "ground_state": {"method": "r²SCAN+rVV10", "program": "our DFT code", "energy_above_hull_meV_per_atom": 23, "magnetic_order": "none"}, "notes_on_the_results": {"notes": ["The highest energy at which Rb 4p holds most of the states is −8.67 eV, and the next band begins 2.15 eV above that.", "The rest of the states lies in shells that aren't named, such as most elements' outer s, or in no orbital, as between the atoms. At the conduction-band bottom it is so large that the named shells are a poor description. Most metals' empty p shells aren't projected on, so their neighbours' counts and shares take in part of that weight."]}, "run_times": {"this_property": ["Our DFT code, r²SCAN+rVV10 single point with density of states (11 atoms, 4×4×4 k-mesh, 9×9×9 k-mesh for the density of states): 31 s on 16 vCPUs (Intel Xeon)."]}}